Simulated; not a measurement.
{"material": "Hf₂Cu on diamond(111)", "family": "contacts to diamond", "design": {"semiconductor": "diamond", "face": "(111)", "contact": "Hf2Cu", "termination": null}, "name": "Hf₂Cu on diamond(111)", "semiconductor": "diamond", "semiconductor_face": "(111)", "contact": "Hf2Cu", "contact_structure": "relaxed from COD 1524980", "contact_space_group": "I4/mmm", "spin": "none, so any magnetic order is left out", "terminating_element": null, "segregated_element": null, "method": "Periodic cells of alternating semiconductor and contact, each with two interfaces and its own orientation of the contact, which takes the strain. The learned potential PET-MAD chose each cell's endings and arrangement. Our DFT code then relaxed all but the semiconductor's middle in r²SCAN (PAW, 480 eV). A barrier joins r²SCAN's Fermi level to the bulk's HSE06 band edges through the electrostatic potential in that middle, with spin–orbit coupling in the valence edge. It and the interface energy are means of the cell's two interfaces. The interface energy is against the bulk semiconductor and the strained contact, whose strain energy is the learned potential's, at the chemical potentials given, which are in the middle of any range that is left free, and against the pure element for any added atoms. That with no reservoir has each cell at the potentials that favour it least, of those that the two crystals allow. A relaxation has settled once its forces are under 0.12 eV/Å and the next step promises under 0.03 eV, or once they are under 0.35 eV/Å and two steps have gained under 0.03 eV.", "check_against_measurements": {"summary": "This method failed its comparison with measurements on such contacts. Against published hole barriers of 38 contacts on bare or terminated diamond, it was 0.62 eV off (root mean square), and 0.31 eV too high on average. The difference between two contacts or terminations was 0.66 eV off, which ties with the 0.67 eV of predicting none. Compounds and interface energies are unchecked. That comparison came before terminated faces were made to keep their order, and a rerun of most of those cases was no better. The calculated gap is 5.30 eV, against a measured 5.47 (as quoted by Baumann and Nemanich, Journal of Applied Physics 83, 2072, 1998). So these values are this method's, and aren't known to be a real contact's.", "properties": {}}, "notes": ["every interface is clean and at 0 K; the search lets the outer 3 to 4 Å of each crystal mix, which for a reactive metal can take up most or all of the contact, as that may be only 11 Å thick", "the search is short and can miss the lowest arrangement, and the barriers have no image lowering or band bending", "the k-mesh is shifted to leave out the zone's centre, so states at a band's very edge aren't sampled; a negative barrier means that the Fermi level lies in the band, and its size is rough", "VASP supplied the band edges' small steps from the k-mesh to the true extrema, and the spin–orbit shift"], "electron_barrier_eV": 3.93, "hole_barrier_eV": 1.37, "hse06_band_gap_eV": 5.3, "interface_energy_J_per_m2": 2.07, "interface_energy_with_no_reservoir_J_per_m2": 2.26, "values_are": "means over the cells", "cells_without_a_result": 0, "barrier_standard_error_eV": 0.1, "barrier_standard_error_is": "from the 0.14 eV by which such a contact's cells usually scatter", "chemical_potentials_against_the_elements_eV": {"C": 0.0, "Hf": -0.12, "Cu": -0.23}, "cells": [{"contact_face": "(001)", "contact_strains_percent": [1.5, -2.4], "area_angstrom2": 49.4, "formula": "C162Cu10Hf30", "electron_barrier_eV": 3.88, "hole_barrier_eV": 1.42, "interface_energy_J_per_m2": 2.05, "k_mesh": [6, 2, 1], "largest_force_eV_per_angstrom": 0.159, "relaxation_settled": true, "thickest_mixed_layer_angstrom": 0.0, "contact_atoms": 40, "contact_atoms_over_3.6_angstrom_from_the_semiconductors": 30, "structure_from_the_learned_potential": {"lattice_angstrom": [[0.0, 4.361, 0.0], [-11.33, -2.18, 0.0], [-4.771, -2.057, 34.113]], "species": ["Hf", "Hf", "Hf", "Hf", "Hf", "Hf", "Hf", "Hf", "Hf", "Hf", "C", "C", "C", "C", "C", "C", "C", "C", "C", "C", "C", "C", "C", "C", "C", "C", "C", "C", "C", "C", "C", "C", "C", "C", "C", "C", "C", "C", "C", "C", "C", "C", "C", "C", "C", "C", "C", "C", "C", "C", "C", "C", "C", "C", "C", "C", "C", "C", "C", "C", "C", "C", "C", "C", "C", "C", "C", "C", "C", "C", "C", "C", "C", "C", "C", "C", "C", "C", "C", "C", "C", "C", "C", "C", "C", "C", "C", "C", "C", "C", "C", "C", "C", "C", "C", "C", "C", "C", "C", "C", "C", "C", "C", "C", "C", "C", "C", "C", "C", "C", "C", "C", "C", "C", "C", "C", "C", "C", "C", "C", "C", "C", "C", "C", "C", "C", "C", "C", "C", "C", "C", "C", "C", "C", "C", "C", "C", "C", "C", "C", "C", "C", "C", "C", "C", "C", "C", "C", "C", "C", "C", "C", "C", "C", "C", "C", "C", "C", "C", "C", "C", "C", "C", "C", "C", "C", "C", "C", "C", "C", "C", "C", "Hf", "Hf", "Hf", "Hf", "Hf", "Hf", "Hf", "Hf", "Hf", "Hf", "Cu", "Cu", "Cu", "Cu", "Cu", "Hf", "Hf", "Hf", "Hf", "Hf", "Hf", "Hf", "Hf", "Hf", "Hf", "Cu", "Cu", "Cu", "Cu", "Cu"], "cartesian_positions_angstrom": [[-3.079, -0.423, -12.599], [-0.799, 1.757, -12.599], [-5.344, 1.756, -12.576], [-7.608, -0.417, -12.577], [-9.869, 1.756, -12.566], [-0.88, 3.861, -10.402], [-3.013, 1.705, -10.402], [-7.591, 1.665, -10.391], [-5.32, -0.338, -10.362], [-9.89, -0.318, -10.355], [-2.498, 2.918, -8.498], [-6.303, 0.735, -8.497], [-8.808, 0.731, -8.492], [-11.304, 0.718, -8.49], [-1.279, 0.736, -8.494], [-3.812, 0.71, -8.488], [-7.55, 2.908, -8.473], [-5.015, 2.885, -8.45], [-10.088, -1.473, -8.44], [-6.295, -0.733, -7.997], [-2.523, 1.445, -8.0], [-8.81, -0.733, -7.995], [-1.253, 3.628, -7.997], [-7.551, 1.441, -7.985], [-0.011, 1.454, -7.988], [-3.766, 3.63, -7.982], [-10.065, 1.453, -7.974], [-5.045, 1.45, -7.97], [-2.521, 1.453, -6.425], [-7.56, 1.45, -6.415], [-1.252, 3.636, -6.424], [-6.29, -0.728, -6.42], [-3.778, 3.635, -6.415], [-8.818, -0.714, -6.418], [-10.064, 1.451, -6.415], [-0.009, 1.451, -6.416], [-5.039, 1.452, -6.412], [-2.517, -0.001, -5.913], [-1.26, 2.18, -5.911], [-11.324, 2.175, -5.908], [-3.779, 2.177, -5.91], [-8.815, 2.188, -5.908], [-7.548, -0.0, -5.91], [-6.305, 2.178, -5.908], [-10.077, 0.002, -5.911], [-5.038, 0.003, -5.906], [-2.516, 0.004, -4.366], [-1.258, 2.182, -4.365], [-11.328, -2.18, -4.366], [-3.782, 2.188, -4.366], [-7.557, -0.008, -4.37], [-8.813, 2.179, -4.368], [-5.034, 0.004, -4.364], [-10.067, -0.002, -4.369], [-6.295, 2.175, -4.368], [-5.042, 2.914, -3.851], [-2.516, 2.909, -3.853], [-3.774, 0.734, -3.852], [0.004, 2.908, -3.853], [-1.257, 0.727, -3.851], [-8.809, 0.726, -3.85], [-10.07, -1.453, -3.85], [-6.301, 0.719, -3.854], [-7.553, -1.46, -3.851], [-5.036, 2.907, -2.313], [-2.518, 2.907, -2.313], [-3.777, 0.727, -2.313], [0.0, 2.907, -2.313], [-1.259, 0.727, -2.313], [-8.812, 0.727, -2.313], [-10.071, -1.454, -2.313], [-6.294, 0.727, -2.313], [-7.553, -1.454, -2.313], [-3.777, -0.727, -1.799], [-1.259, 3.634, -1.799], [-2.518, 1.454, -1.799], [-10.071, 1.454, -1.799], [0.0, 1.454, -1.799], [-7.553, 1.454, -1.799], [-8.812, -0.727, -1.799], [-5.036, 1.454, -1.799], [-6.294, -0.727, -1.799], [-3.777, -0.727, -0.257], [-1.259, 3.634, -0.257], [-2.518, 1.454, -0.257], [-10.071, 1.454, -0.257], [0.0, 1.454, -0.257], [-7.553, 1.454, -0.257], [-8.812, -0.727, -0.257], [-5.036, 1.454, -0.257], [-6.294, -0.727, -0.257], [-2.518, 0.0, 0.257], [0.0, 4.361, 0.257], [-1.259, 2.18, 0.257], [-8.812, 2.18, 0.257], [-10.071, 0.0, 0.257], [-6.294, 2.18, 0.257], [-7.553, 0.0, 0.257], [-3.777, 2.18, 0.257], [-5.036, 0.0, 0.257], [-2.518, 0.0, 1.799], [0.0, 4.361, 1.799], [-1.259, 2.18, 1.799], [-8.812, 2.18, 1.799], [-10.071, 0.0, 1.799], [-6.294, 2.18, 1.799], [-7.553, 0.0, 1.799], [-3.777, 2.18, 1.799], [-5.036, 0.0, 1.799], [-1.259, 0.727, 2.313], [-10.071, -1.454, 2.313], [0.0, 2.907, 2.313], [-7.553, -1.454, 2.313], [-8.812, 0.727, 2.313], [-5.036, 2.907, 2.313], [-6.294, 0.727, 2.313], [-2.518, 2.907, 2.313], [-3.777, 0.727, 2.313], [-1.258, 0.728, 3.856], [-10.069, -1.45, 3.846], [0.004, 2.908, 3.848], [-7.554, -1.448, 3.852], [-8.811, 0.733, 3.857], [-5.037, 2.913, 3.852], [-6.294, 0.739, 3.853], [-2.515, 2.91, 3.85], [-3.774, 0.733, 3.851], [-5.032, 1.458, 4.367], [-7.551, 1.463, 4.368], [-8.815, -0.724, 4.369], [-6.296, -0.717, 4.364], [-10.072, 1.46, 4.364], [-1.256, 3.633, 4.363], [-2.517, 1.46, 4.366], [0.006, 1.454, 4.364], [-3.776, 3.638, 4.36], [-7.555, 1.451, 5.903], [-1.267, 3.641, 5.902], [-8.818, -0.723, 5.912], [-6.298, -0.724, 5.909], [-2.51, 1.459, 5.906], [-5.042, 1.451, 5.913], [-10.07, 1.454, 5.911], [-11.336, -0.733, 5.904], [-3.776, 3.627, 5.909], [-1.252, 2.19, 6.404], [-7.561, 0.003, 6.409], [-6.294, 2.181, 6.414], [-11.338, 2.176, 6.412], [-3.771, 2.173, 6.417], [-10.081, -0.001, 6.413], [-5.04, -0.005, 6.418], [-2.528, 0.006, 6.412], [-8.806, 2.18, 6.416], [-7.564, 0.006, 7.964], [-1.25, 2.19, 7.963], [-6.287, 2.187, 7.977], [-10.074, 0.018, 7.982], [-3.773, 2.192, 7.993], [-2.531, 0.004, 7.98], [-0.002, 4.372, 7.987], [-5.046, 0.008, 7.994], [-8.814, 2.19, 7.995], [-1.279, 0.751, 8.433], [-7.534, -1.428, 8.442], [-10.072, -1.447, 8.458], [-6.329, 0.747, 8.482], [-2.491, 2.92, 8.483], [-11.327, 0.729, 8.484], [-3.8, 0.721, 8.484], [-8.82, 0.723, 8.483], [-5.017, 2.9, 8.489], [-1.064, 3.959, 10.355], [-7.827, 1.79, 10.361], [-10.101, -0.207, 10.395], [-3.381, 1.951, 10.403], [-5.517, -0.248, 10.404], [-1.042, 1.882, 12.564], [-7.848, -0.3, 12.57], [-10.111, 1.873, 12.574], [-3.304, -0.302, 12.594], [-5.582, 1.878, 12.595], [-10.114, -0.311, 14.257], [-7.851, 1.885, 14.276], [-3.304, 1.876, 14.269], [-1.042, 4.068, 14.275], [-5.585, -0.304, 14.27], [-7.848, -0.302, 15.996], [-5.576, 1.878, 16.0], [-1.045, 1.88, 15.996], [-10.112, 1.876, 15.999], [-3.312, -0.302, 16.003], [-10.113, -0.302, 18.114], [-7.844, 1.879, 18.108], [-3.31, 1.878, 18.115], [-1.046, 4.062, 18.112], [-5.58, -0.301, 18.11], [-1.052, 1.89, 19.847], [-10.117, 1.873, 19.83], [-5.572, 1.883, 19.836], [-3.309, -0.31, 19.83], [-7.853, -0.299, 19.833]]}, "structure_relaxed_in_r2scan": {"lattice_angstrom": [[0.0, 4.361, 0.0], [-11.33, -2.18, 0.0], [-4.785, -2.097, 34.343]], "species": ["Hf", "Hf", "Hf", "Hf", "Hf", "Hf", "Hf", "Hf", "Hf", "Hf", "C", "C", "C", "C", "C", "C", "C", "C", "C", "C", "C", "C", "C", "C", "C", "C", "C", "C", "C", "C", "C", "C", "C", "C", "C", "C", "C", "C", "C", "C", "C", "C", "C", "C", "C", "C", "C", "C", "C", "C", "C", "C", "C", "C", "C", "C", "C", "C", "C", "C", "C", "C", "C", "C", "C", "C", "C", "C", "C", "C", "C", "C", "C", "C", "C", "C", "C", "C", "C", "C", "C", "C", "C", "C", "C", "C", "C", "C", "C", "C", "C", "C", "C", "C", "C", "C", "C", "C", "C", "C", "C", "C", "C", "C", "C", "C", "C", "C", "C", "C", "C", "C", "C", "C", "C", "C", "C", "C", "C", "C", "C", "C", "C", "C", "C", "C", "C", "C", "C", "C", "C", "C", "C", "C", "C", "C", "C", "C", "C", "C", "C", "C", "C", "C", "C", "C", "C", "C", "C", "C", "C", "C", "C", "C", "C", "C", "C", "C", "C", "C", "C", "C", "C", "C", "C", "C", "C", "C", "C", "C", "C", "C", "Hf", "Hf", "Hf", "Hf", "Hf", "Hf", "Hf", "Hf", "Hf", "Hf", "Cu", "Cu", "Cu", "Cu", "Cu", "Hf", "Hf", "Hf", "Hf", "Hf", "Hf", "Hf", "Hf", "Hf", "Hf", "Cu", "Cu", "Cu", "Cu", "Cu"], "cartesian_positions_angstrom": [[-3.051, -0.402, -12.63], [-0.792, 1.78, -12.628], [-5.324, 1.777, -12.604], [-7.588, -0.401, -12.598], [-9.852, 1.778, -12.604], [-0.854, 3.899, -10.412], [-2.995, 1.727, -10.409], [-7.581, 1.696, -10.394], [-5.273, -0.329, -10.377], [-9.901, -0.317, -10.377], [-2.504, 2.918, -8.479], [-6.293, 0.728, -8.485], [-8.817, 0.725, -8.487], [-11.299, 0.711, -8.487], [-1.274, 0.737, -8.477], [-3.81, 0.706, -8.483], [-7.551, 2.911, -8.46], [-5.016, 2.88, -8.455], [-10.085, -1.478, -8.454], [-6.295, -0.736, -7.998], [-2.524, 1.446, -7.998], [-8.809, -0.736, -7.997], [-1.254, 3.626, -7.998], [-7.554, 1.444, -7.99], [-0.009, 1.448, -7.991], [-3.768, 3.627, -7.988], [-10.065, 1.45, -7.988], [-5.042, 1.448, -7.985], [-2.525, 1.455, -6.42], [-7.552, 1.451, -6.415], [-1.253, 3.635, -6.421], [-6.291, -0.726, -6.416], [-3.772, 3.635, -6.416], [-8.814, -0.726, -6.416], [-10.069, 1.451, -6.417], [-0.005, 1.455, -6.417], [-5.037, 1.452, -6.415], [-2.516, 0.001, -5.919], [-1.261, 2.181, -5.919], [-11.328, 2.181, -5.918], [-3.778, 2.182, -5.914], [-8.813, 2.179, -5.92], [-7.554, -0.002, -5.918], [-6.292, 2.18, -5.917], [-10.073, -0.001, -5.913], [-5.034, 0.0, -5.913], [-2.517, 0.005, -4.367], [-1.261, 2.18, -4.367], [-11.329, -2.18, -4.37], [-3.774, 2.182, -4.366], [-7.554, -0.001, -4.366], [-8.811, 2.181, -4.37], [-5.036, -0.002, -4.366], [-10.072, -0.001, -4.366], [-6.296, 2.181, -4.366], [-5.035, 2.906, -3.856], [-2.516, 2.911, -3.857], [-3.779, 0.729, -3.856], [-0.001, 2.908, -3.857], [-1.257, 0.726, -3.856], [-8.813, 0.727, -3.857], [-10.07, -1.454, -3.856], [-6.295, 0.726, -3.857], [-7.554, -1.455, -3.856], [-5.036, 2.907, -2.313], [-2.518, 2.907, -2.313], [-3.777, 0.727, -2.313], [0.0, 2.907, -2.313], [-1.259, 0.727, -2.313], [-8.812, 0.727, -2.313], [-10.071, -1.454, -2.313], [-6.294, 0.727, -2.313], [-7.553, -1.454, -2.313], [-3.777, -0.727, -1.799], [-1.259, 3.634, -1.799], [-2.518, 1.454, -1.799], [-10.071, 1.454, -1.799], [0.0, 1.454, -1.799], [-7.553, 1.454, -1.799], [-8.812, -0.727, -1.799], [-5.036, 1.454, -1.799], [-6.294, -0.727, -1.799], [-3.777, -0.727, -0.257], [-1.259, 3.634, -0.257], [-2.518, 1.454, -0.257], [-10.071, 1.454, -0.257], [0.0, 1.454, -0.257], [-7.553, 1.454, -0.257], [-8.812, -0.727, -0.257], [-5.036, 1.454, -0.257], [-6.294, -0.727, -0.257], [-2.518, 0.0, 0.257], [0.0, 4.361, 0.257], [-1.259, 2.18, 0.257], [-8.812, 2.18, 0.257], [-10.071, 0.0, 0.257], [-6.294, 2.18, 0.257], [-7.553, 0.0, 0.257], [-3.777, 2.18, 0.257], [-5.036, 0.0, 0.257], [-2.518, 0.0, 1.799], [0.0, 4.361, 1.799], [-1.259, 2.18, 1.799], [-8.812, 2.18, 1.799], [-10.071, 0.0, 1.799], [-6.294, 2.18, 1.799], [-7.553, 0.0, 1.799], [-3.777, 2.18, 1.799], [-5.036, 0.0, 1.799], [-1.259, 0.727, 2.313], [-10.071, -1.454, 2.313], [0.0, 2.907, 2.313], [-7.553, -1.454, 2.313], [-8.812, 0.727, 2.313], [-5.036, 2.907, 2.313], [-6.294, 0.727, 2.313], [-2.518, 2.907, 2.313], [-3.777, 0.727, 2.313], [-1.258, 0.73, 3.856], [-10.069, -1.456, 3.856], [-0.0, 2.905, 3.857], [-7.552, -1.451, 3.856], [-8.811, 0.725, 3.857], [-5.036, 2.905, 3.857], [-6.296, 0.727, 3.857], [-2.517, 2.906, 3.857], [-3.779, 0.727, 3.856], [-5.036, 1.452, 4.369], [-7.554, 1.457, 4.366], [-8.813, -0.728, 4.369], [-6.292, -0.726, 4.368], [-10.07, 1.452, 4.366], [-1.258, 3.637, 4.364], [-2.519, 1.452, 4.368], [0.004, 1.452, 4.369], [-3.778, 3.633, 4.365], [-7.548, 1.455, 5.913], [-1.263, 3.635, 5.911], [-8.812, -0.727, 5.919], [-6.295, -0.724, 5.916], [-2.513, 1.454, 5.916], [-5.032, 1.454, 5.921], [-10.071, 1.455, 5.919], [-11.332, -0.728, 5.919], [-3.776, 3.633, 5.917], [-1.255, 2.184, 6.418], [-7.557, 0.003, 6.415], [-6.288, 2.183, 6.416], [-11.334, 2.176, 6.417], [-3.768, 2.18, 6.421], [-10.073, 0.002, 6.414], [-5.038, -0.001, 6.421], [-2.522, 0.0, 6.417], [-8.807, 2.178, 6.416], [-7.558, 0.006, 7.985], [-1.254, 2.184, 7.989], [-6.285, 2.189, 7.988], [-10.072, 0.01, 7.99], [-3.77, 2.189, 7.998], [-2.526, 0.006, 7.992], [0.004, 4.37, 7.998], [-5.04, 0.009, 7.998], [-8.813, 2.19, 7.998], [-1.272, 0.751, 8.453], [-7.534, -1.426, 8.456], [-10.068, -1.456, 8.46], [-6.327, 0.749, 8.484], [-2.487, 2.924, 8.487], [-11.334, 0.729, 8.486], [-3.791, 0.717, 8.478], [-8.81, 0.727, 8.485], [-5.02, 2.898, 8.479], [-1.088, 3.951, 10.374], [-7.786, 1.782, 10.38], [-10.094, -0.241, 10.393], [-3.38, 1.919, 10.413], [-5.518, -0.275, 10.41], [-1.038, 1.856, 12.6], [-7.841, -0.322, 12.608], [-10.106, 1.856, 12.597], [-3.312, -0.324, 12.63], [-5.572, 1.856, 12.629], [-10.109, -0.315, 14.341], [-7.857, 1.854, 14.348], [-3.297, 1.859, 14.359], [-1.029, 4.035, 14.34], [-5.58, -0.322, 14.362], [-7.843, -0.321, 16.119], [-5.572, 1.86, 16.128], [-1.042, 1.858, 16.124], [-10.109, 1.861, 16.117], [-3.306, -0.321, 16.13], [-10.108, -0.319, 18.216], [-7.843, 1.86, 18.21], [-3.306, 1.86, 18.222], [-1.04, 4.039, 18.223], [-5.576, -0.32, 18.214], [-1.045, 1.854, 19.997], [-10.12, 1.864, 19.995], [-5.566, 1.86, 19.978], [-3.292, -0.314, 19.994], [-7.847, -0.319, 19.979]]}}, {"contact_face": "(001)", "contact_strains_percent": [-2.4, -6.0], "area_angstrom2": 27.4, "formula": "C100Cu6Hf18", "electron_barrier_eV": 3.98, "hole_barrier_eV": 1.31, "interface_energy_J_per_m2": 2.09, "k_mesh": [6, 4, 1], "largest_force_eV_per_angstrom": 0.335, "relaxation_settled": true, "thickest_mixed_layer_angstrom": 0.0, "contact_atoms": 24, "contact_atoms_over_3.6_angstrom_from_the_semiconductors": 18, "structure_from_the_learned_potential": {"lattice_angstrom": [[0.0, 4.361, 0.0], [-6.294, -2.18, 0.0], [2.521, -1.292, 36.776]], "species": ["Hf", "Hf", "Hf", "Hf", "Hf", "Hf", "C", "C", "C", "C", "C", "C", "C", "C", "C", "C", "C", "C", "C", "C", "C", "C", "C", "C", "C", "C", "C", "C", "C", "C", "C", "C", "C", "C", "C", "C", "C", "C", "C", "C", "C", "C", "C", "C", "C", "C", "C", "C", "C", "C", "C", "C", "C", "C", "C", "C", "C", "C", "C", "C", "C", "C", "C", "C", "C", "C", "C", "C", "C", "C", "C", "C", "C", "C", "C", "C", "C", "C", "C", "C", "C", "C", "C", "C", "C", "C", "C", "C", "C", "C", "C", "C", "C", "C", "C", "C", "C", "C", "C", "C", "C", "C", "C", "C", "C", "C", "Hf", "Hf", "Hf", "Hf", "Hf", "Hf", "Cu", "Cu", "Cu", "Hf", "Hf", "Hf", "Hf", "Hf", "Hf", "Cu", "Cu", "Cu"], "cartesian_positions_angstrom": [[-0.438, 1.015, -14.742], [-4.617, 1.014, -14.744], [-2.527, 3.193, -14.717], [-0.356, 3.124, -12.469], [-4.694, -1.242, -12.472], [-2.528, 1.115, -12.438], [-5.047, 0.017, -10.551], [-6.27, 2.194, -10.549], [-1.276, 2.175, -10.542], [-3.749, 2.179, -10.543], [-2.511, -0.021, -10.5], [0.004, 2.905, -10.046], [-5.026, -1.454, -10.052], [-1.246, 0.726, -10.044], [-3.776, 0.73, -10.047], [-2.51, 2.909, -10.017], [0.006, 2.913, -8.476], [-5.021, -1.446, -8.48], [-3.771, 0.735, -8.474], [-1.249, 0.731, -8.471], [-2.505, 2.91, -8.466], [-5.029, 1.459, -7.973], [0.01, 1.46, -7.975], [-1.246, 3.637, -7.963], [-3.765, -0.719, -7.965], [-2.51, 1.458, -7.962], [-2.514, 1.453, -6.42], [-1.255, 3.631, -6.419], [-3.775, -0.724, -6.42], [-5.036, 1.454, -6.421], [0.003, 1.452, -6.426], [-2.514, -0.0, -5.91], [-5.036, -0.002, -5.91], [-3.774, 2.183, -5.91], [-1.253, 2.177, -5.908], [0.0, 4.363, -5.909], [-5.038, 0.0, -4.368], [-2.513, 0.001, -4.37], [-3.775, 2.183, -4.37], [-1.253, 2.181, -4.368], [-6.292, -2.18, -4.368], [-5.033, -1.454, -3.854], [-2.514, 2.907, -3.857], [-3.776, 0.728, -3.858], [0.002, 2.909, -3.851], [-1.256, 0.729, -3.852], [-5.036, -1.454, -2.313], [-2.518, 2.907, -2.313], [-3.777, 0.727, -2.313], [0.0, 2.907, -2.313], [-1.259, 0.727, -2.313], [-3.777, -0.727, -1.799], [-1.259, 3.634, -1.799], [-2.518, 1.454, -1.799], [-5.036, 1.454, -1.799], [0.0, 1.454, -1.799], [-3.777, -0.727, -0.257], [-1.259, 3.634, -0.257], [-2.518, 1.454, -0.257], [-5.036, 1.454, -0.257], [0.0, 1.454, -0.257], [-2.518, 0.0, 0.257], [0.0, 4.361, 0.257], [-1.259, 2.18, 0.257], [-3.777, 2.18, 0.257], [-5.036, 0.0, 0.257], [-2.518, 0.0, 1.799], [0.0, 4.361, 1.799], [-1.259, 2.18, 1.799], [-3.777, 2.18, 1.799], [-5.036, 0.0, 1.799], [-1.259, 0.727, 2.313], [-5.036, -1.454, 2.313], [0.0, 2.907, 2.313], [-2.518, 2.907, 2.313], [-3.777, 0.727, 2.313], [-1.26, 0.727, 3.852], [-5.035, -1.456, 3.86], [-0.001, 2.905, 3.855], [-2.52, 2.906, 3.852], [-3.776, 0.72, 3.855], [-5.033, 1.448, 4.363], [-1.263, 3.634, 4.366], [-3.774, -0.73, 4.374], [-6.297, -0.727, 4.364], [-2.519, 1.451, 4.365], [-1.26, 3.628, 5.91], [-5.038, 1.449, 5.907], [-0.006, 1.453, 5.906], [-3.772, -0.731, 5.92], [-2.526, 1.442, 5.914], [-6.294, 2.178, 6.407], [-5.034, -0.007, 6.419], [-1.27, 2.178, 6.418], [-2.512, -0.011, 6.422], [-3.782, 2.173, 6.425], [-6.292, 2.182, 7.96], [-5.03, 0.002, 7.992], [-1.267, 2.185, 7.993], [-2.519, 0.01, 7.992], [-3.778, 2.188, 7.996], [0.0, 2.931, 8.443], [-3.762, 0.72, 8.492], [-1.237, 0.729, 8.485], [-5.056, -1.448, 8.486], [-2.538, 2.903, 8.491], [-0.006, 1.796, 10.387], [-2.173, -0.21, 10.42], [-4.132, 1.968, 10.423], [-0.004, 4.08, 12.666], [-2.095, 1.897, 12.689], [-4.208, -0.284, 12.69], [-2.098, -0.285, 14.453], [-0.006, 1.907, 14.464], [-4.208, 1.896, 14.453], [-0.006, 4.081, 16.259], [-4.2, -0.281, 16.258], [-2.106, 1.9, 16.258], [-2.105, -0.281, 18.465], [-0.005, 1.898, 18.465], [-4.2, 1.9, 18.466], [-4.209, -0.276, 20.269], [-2.099, 1.904, 20.269], [-0.006, 4.074, 20.258]]}, "structure_relaxed_in_r2scan": {"lattice_angstrom": [[0.0, 4.361, 0.0], [-6.294, -2.18, 0.0], [2.519, -1.357, 36.978]], "species": ["Hf", "Hf", "Hf", "Hf", "Hf", "Hf", "C", "C", "C", "C", "C", "C", "C", "C", "C", "C", "C", "C", "C", "C", "C", "C", "C", "C", "C", "C", "C", "C", "C", "C", "C", "C", "C", "C", "C", "C", "C", "C", "C", "C", "C", "C", "C", "C", "C", "C", "C", "C", "C", "C", "C", "C", "C", "C", "C", "C", "C", "C", "C", "C", "C", "C", "C", "C", "C", "C", "C", "C", "C", "C", "C", "C", "C", "C", "C", "C", "C", "C", "C", "C", "C", "C", "C", "C", "C", "C", "C", "C", "C", "C", "C", "C", "C", "C", "C", "C", "C", "C", "C", "C", "C", "C", "C", "C", "C", "C", "Hf", "Hf", "Hf", "Hf", "Hf", "Hf", "Cu", "Cu", "Cu", "Hf", "Hf", "Hf", "Hf", "Hf", "Hf", "Cu", "Cu", "Cu"], "cartesian_positions_angstrom": [[-0.43, 1.053, -14.763], [-4.623, 1.048, -14.754], [-2.524, 3.235, -14.757], [-0.376, 3.169, -12.485], [-4.672, -1.185, -12.487], [-2.53, 1.124, -12.457], [-5.06, 0.016, -10.54], [-6.289, 2.194, -10.54], [-1.291, 2.167, -10.54], [-3.761, 2.17, -10.541], [-2.525, -0.034, -10.512], [-0.012, 2.905, -10.054], [-5.045, -1.455, -10.059], [-1.259, 0.719, -10.054], [-3.794, 0.722, -10.056], [-2.525, 2.898, -10.029], [-0.007, 2.911, -8.482], [-5.033, -1.452, -8.484], [-3.781, 0.722, -8.478], [-1.269, 0.724, -8.478], [-2.525, 2.905, -8.466], [-5.038, 1.455, -7.981], [-0.006, 1.454, -7.985], [-1.263, 3.63, -7.973], [-3.782, -0.728, -7.966], [-2.526, 1.454, -7.966], [-2.526, 1.448, -6.421], [-1.265, 3.63, -6.426], [-3.782, -0.726, -6.419], [-5.038, 1.452, -6.426], [-0.005, 1.45, -6.43], [-2.521, -0.004, -5.912], [-5.043, -0.003, -5.914], [-3.781, 2.182, -5.912], [-1.265, 2.177, -5.918], [-0.006, 4.357, -5.918], [-5.045, -0.005, -4.368], [-2.524, -0.004, -4.369], [-3.785, 2.175, -4.369], [-1.265, 2.178, -4.374], [-6.3, -2.184, -4.372], [-5.042, -1.459, -3.854], [-2.525, 2.902, -3.857], [-3.785, 0.722, -3.856], [-0.008, 2.904, -3.855], [-1.265, 0.725, -3.856], [-5.036, -1.454, -2.313], [-2.518, 2.907, -2.313], [-3.777, 0.727, -2.313], [0.0, 2.907, -2.313], [-1.259, 0.727, -2.313], [-3.777, -0.727, -1.799], [-1.259, 3.634, -1.799], [-2.518, 1.454, -1.799], [-5.036, 1.454, -1.799], [0.0, 1.454, -1.799], [-3.777, -0.727, -0.257], [-1.259, 3.634, -0.257], [-2.518, 1.454, -0.257], [-5.036, 1.454, -0.257], [0.0, 1.454, -0.257], [-2.518, 0.0, 0.257], [0.0, 4.361, 0.257], [-1.259, 2.18, 0.257], [-3.777, 2.18, 0.257], [-5.036, 0.0, 0.257], [-2.518, 0.0, 1.799], [0.0, 4.361, 1.799], [-1.259, 2.18, 1.799], [-3.777, 2.18, 1.799], [-5.036, 0.0, 1.799], [-1.259, 0.727, 2.313], [-5.036, -1.454, 2.313], [0.0, 2.907, 2.313], [-2.518, 2.907, 2.313], [-3.777, 0.727, 2.313], [-1.259, 0.728, 3.856], [-5.033, -1.457, 3.856], [0.004, 2.908, 3.857], [-2.517, 2.908, 3.857], [-3.774, 0.727, 3.858], [-5.031, 1.453, 4.367], [-1.258, 3.635, 4.368], [-3.776, -0.727, 4.369], [-6.292, -0.727, 4.364], [-2.518, 1.455, 4.372], [-1.253, 3.631, 5.916], [-5.034, 1.45, 5.913], [-0.005, 1.452, 5.912], [-3.773, -0.728, 5.924], [-2.522, 1.444, 5.927], [-6.29, 2.179, 6.413], [-5.036, -0.004, 6.421], [-1.264, 2.179, 6.423], [-2.508, -0.009, 6.429], [-3.783, 2.178, 6.428], [-6.294, 2.183, 7.976], [-5.023, 0.002, 8.001], [-1.267, 2.18, 8.0], [-2.513, 0.003, 8.0], [-3.773, 2.18, 8.004], [0.001, 2.935, 8.459], [-3.759, 0.709, 8.489], [-1.231, 0.734, 8.49], [-5.06, -1.447, 8.488], [-2.528, 2.893, 8.486], [-0.001, 1.78, 10.4], [-2.158, -0.262, 10.431], [-4.154, 1.912, 10.431], [-0.008, 4.036, 12.695], [-2.101, 1.858, 12.702], [-4.204, -0.318, 12.692], [-2.102, -0.322, 14.51], [-0.002, 1.866, 14.528], [-4.21, 1.87, 14.502], [-0.006, 4.052, 16.367], [-4.197, -0.31, 16.367], [-2.111, 1.869, 16.368], [-2.11, -0.309, 18.534], [-0.006, 1.87, 18.533], [-4.196, 1.873, 18.532], [-4.205, -0.299, 20.393], [-2.098, 1.869, 20.402], [-0.011, 4.054, 20.375]]}}], "notes_on_the_results": {"notes": ["the search could add or remove atoms at the chemical potentials given, as if from a reservoir, and the interface energy includes what that gained; had the two crystals been their only source, with pure elements left over, the same cells would give 2.26 J/m², or less if those elements reacted in turn"]}, "run_times": ["structure search with the learned potential PET-MAD, 2 runs (124 to 202 atoms): 818 to 1,177 s each on 16 vCPUs (AMD EPYC).", "r²SCAN relaxation in our DFT code, 2 runs (124 to 202 atoms): 166 to 784 s each on 16 vCPUs (AMD EPYC).", "r²SCAN single point in our DFT code (202 atoms): 561 s on 16 vCPUs (AMD EPYC).", "r²SCAN single point in our DFT code (124 atoms): 104 s on 16 vCPUs (AMD EPYC)."]}